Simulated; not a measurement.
{"property": "formation energy and charge levels of a defect in a 2D semiconductor or insulator", "host": "monolayer GaS (GaSe type)", "formula": "GaS", "defect": "an adatom of C", "symbol": "C_ad", "series": ["Adatoms on monolayer GaS, with what is put in changing", "Monolayers with C as an adatom, with the host changing"], "method": "Plane-wave PAW DFT in our DFT code, on a free-standing monolayer that repeats only in its plane, with no symmetry and no vibrations. r²SCAN+rVV10 made 122 rough relaxations in a cell of 48 sites at one k-point, from different sites, remade bonds, random moves and net spins, and from the lowest neutral shapes among 120 relaxations in a learned potential. The search had no starts from the learned potential PET-MAD. In 3,051 other cases its starts gave a neutral form over 0.1 eV (4% of a typical gap) below the other first starts' in 1.0%, and such a form of another defect in 2.4%. That test covered only neutral states. r²SCAN+rVV10 relaxed the lowest few at each charge in the main cell of 144 sites at Γ, and HSE06, which has no dispersion here, relaxed the lowest few of those, and each charge's shape at the next. r²SCAN+rVV10 also tried HSE06's lowest. rev-vdW-DF2 relaxed only r²SCAN+rVV10's lowest, or failing that HSE06's. Each of these three functionals has its own lattice, which is held. Forces were brought under 0.025 eV/Å. The charges from −2 to +2 were tried. The screened hybrid is a single point on HSE06's structure. It is r²SCAN with a share of exact exchange that follows the sheet's calculated screening, from 15% at short range to 100% at long range. Spin–orbit coupling is only in the values that name it, which are single points with any moment along the normal. Each listed charge's lowest state in the main cell was tested by our DFT code's search for lower electronic states. A charged cell is corrected to a lone defect by our own form of the dielectric-slab correction (after Komsa and others, Phys. Rev. X 4, 031044), with r²SCAN+rVV10's static polarisabilities and the far atoms' potentials.", "lab_check_and_known_error": "This kind missed its lab check for levels, sites and ionisation energies, and passed it for the type of doping. The levels were measured by tunnelling in Mo and W dichalcogenides on substrates, while these sheets are free, and are themselves uncertain by 0.1 to 0.35 eV. With spin–orbit shifts added, HSE06's one-electron levels missed 21 measured depths by 0.30 eV on average (14% of the gap, against a mark of 10%), mostly by being shallower, and ordered 87% of clearly different pairs rightly. Its charge transition levels missed 12 by 0.29 eV (15%), the screened hybrid's by 0.27 (14%), and both ordered only 55% rightly. HSE06 had the measured type of doping in 24 of 26 cases, and the site, shape or spin in 10 of 14, some of them measured on thicker crystals, and two hosts' ionisation energies missed by 3% on average. Before doubtful measurements were set aside those were 25 of 29, 10 of 15 and, for three hosts, 6%. No formation energy was checked against a measurement. In r²SCAN+rVV10, and mostly in Mo and W dichalcogenides, a cell about twice as large moved formation energies and levels by 0.02 eV on average (under 1% of the mean energy or gap), though a shallow carrier's can move by 0.2. In that functional VASP repeated 49 formation energies to 0.02 eV on average (0.7% of their mean size), and 99 levels to under 0.01 eV (0.3% of the gap). In 59 cases from across this kind, a search with three times the starts found an HSE06 state that was over 0.1 eV lower (4% of a typical gap) at 10 of 195 charges, by up to 0.85 eV, though at none in a Mo or W dichalcogenide.", "definitions": "A defect counts as named while its guests stay near their sites and no other atom leaves its own by most of a bond. Other defects of the same atoms, such as swaps, weren't searched in full. Charge transition levels are thermodynamic, between the lowest shapes and spins found at each charge, and include the weakly screened energy of charging a sheet in vacuum. Of the band gaps, only the screened hybrid's and G₀W₀'s have that energy too, so a level just beyond another method's edge (a negative depth) can be inside a free sheet's gap. The screened hybrid's depths can be a few tenths of an eV too large, as its gap is mostly wider than G₀W₀'s and lacks spin–orbit coupling. A substrate or a dielectric would narrow the gap, and make donors and acceptors shallower. A carrier spreads over the cell if its mean weight on the outer half of the atoms is over 60% of that on all. A charge that is only such a carrier isn't counted, and a method that doesn't hold a charge has no value for its levels. A defect that is positive at mid-gap acts as a donor, and one that is negative as an acceptor, while a neutral one may still be a deep trap. There two charges are given where a level lies within 0.1 eV, and a neutral defect's spread carrier counts as given up. The screening length is 2π times the in-plane polarisability. One-electron levels are Kohn–Sham eigenvalues above that method's valence band, aligned by the far atoms with no charge correction. They're among the ten bands on either side of the last filled one, less those that spread over the cell. Without spin or spin–orbit coupling each holds two electrons. HSE06's solid reservoirs have r²SCAN+rVV10's cells, which are scaled to its own minimum unless they hold layers, chains or molecules. In a limit that is rich in one of the host's elements, the monolayer sets the other's, and no further compound is considered. A method in which the monolayer is unstable against its elements has no such limits. Heights count from the bent sheet, and nearest atoms are in Å from the defect's middle, with z along the normal. Moments are Hirshfeld's. A small v is a vacancy.", "notes": ["In HSE06 and r²SCAN+rVV10 neutral C_ad is metastable, since the same atoms are lower as another defect, which is described at the end. No barrier between them was calculated, and no other neutral value is of that form.", "C_ad(+2) is counted, in r²SCAN+rVV10 and the runs that start from it, with a net spin of 2 μB and another shape. There: One C lies 0.80 Å beyond the sheet's outer plane of atoms, bridging two atoms, with 2 S at 1.72 Å. Of the host's atoms, these have drawn apart: Ga–S from 2.33 to 2.85 Å and Ga–S from 2.33 to 2.87 Å.", "C_ad(+2) has another spin within 0.05 eV in HSE06, so its spin is undecided.", "In the screened hybrid the charge +1 isn't listed as stable, since it's the lowest only at Fermi levels where the perfect sheet itself traps carriers, or within 0.05 eV of those."], "host_values": {"lattice_constants_Å": {"HSE06": [3.598], "r²SCAN+rVV10": [3.577], "rev-vdW-DF2": [3.61]}, "bonds_in_HSE06_Å": {"Ga–S": [2.33], "Ga–Ga": [2.46]}, "band_gap_eV": {"HSE06": 3.24, "screened hybrid": 4.29, "r²SCAN+rVV10": 2.81, "rev-vdW-DF2": 2.43, "r²SCAN+rVV10 with spin–orbit coupling": 2.8, "G₀W₀ from r²SCAN, on HSE06's structure": 4.25}, "valence_band_from_the_vacuum_eV": {"HSE06": -6.78, "screened hybrid": -7.34, "r²SCAN+rVV10": -6.49, "rev-vdW-DF2": -6.45, "r²SCAN+rVV10 with spin–orbit coupling": -6.49}, "static_screening_length_in_r²SCAN+rVV10_Å": 32.8, "carriers_trapped_by_the_perfect_sheet": {"about": "In the same cells and methods, the sheet with no defect was searched for a pair of holes or of electrons that traps itself, from joined atoms and broken bonds, and in HSE06 for a single carrier, from a few distortions. A positive depth means that they are lower trapped than in the band, and a negative one that the state is metastable. No barrier to trapping was calculated, and none of this was checked against a measurement.", "states": [{"carriers": "two electrons", "structure_in_HSE06": "Of the host's atoms, these have drawn together: Ga–Ga from 4.36 to 2.71 Å. Of the host's atoms, these have drawn apart: Ga–S from 2.33 to 3.26 Å and Ga–S from 2.33 to 3.27 Å.", "transition": "(0/-2)", "below_the_conduction_band_eV": {"HSE06": -0.64, "screened hybrid": -0.13, "r²SCAN+rVV10": -0.77}}, {"carriers": "a hole", "structure_in_HSE06": "No bond is made or broken. The largest moment is 0.12 μB, on Ga.", "transition": "(+1/0)", "above_the_valence_band_eV": {"HSE06": -0.27, "screened hybrid": 0.25}}, {"carriers": "two holes", "structure_in_HSE06": "Of the host's atoms, these have drawn apart: Ga–Ga from 2.46 to 4.32 Å.", "transition": "(+2/0)", "above_the_valence_band_eV": {"HSE06": -0.43, "screened hybrid": 0.01, "r²SCAN+rVV10": -0.83}}]}, "formation_energy_eV_per_formula_unit": {"HSE06": -1.55, "r²SCAN+rVV10": -1.46, "rev-vdW-DF2": -1.28}}, "formation_energy_when_neutral_eV": {"caution": "Some of these results are doubtful; see the notes after them.", "from graphite": {"HSE06": 5.39, "r²SCAN+rVV10": 5.32, "rev-vdW-DF2": 5.28}, "notes_on_the_results": {"caution": ["At the charge 0 the same atoms were 1.2 eV lower as another defect, in HSE06, which isn't counted."]}}, "energy_released_as_the_free_neutral_atom_joins_the_sheet_eV": {"HSE06": 2.29, "r²SCAN+rVV10": 2.39, "rev-vdW-DF2": 2.54}, "charge_with_the_Fermi_level_at_mid_gap": {"HSE06": "0", "screened hybrid": "0", "r²SCAN+rVV10": "0", "rev-vdW-DF2": "0"}, "charges_stable_within_the_gap": {"HSE06": [0, -1], "screened hybrid": [0, -1]}, "charge_transition_levels": [{"transition": "(+2/+1)", "caution": "Some of these results are doubtful; see the notes after them.", "from_the_vacuum_eV": {"HSE06": -7.27, "screened hybrid": -7.51, "r²SCAN+rVV10": -7.36, "rev-vdW-DF2": -7.34, "r²SCAN+rVV10 with spin–orbit coupling": -7.36}, "above_the_valence_band_eV": {"HSE06": -0.49, "screened hybrid": -0.17, "r²SCAN+rVV10": -0.86, "rev-vdW-DF2": -0.9, "r²SCAN+rVV10 with spin–orbit coupling": -0.87}, "below_the_conduction_band_eV": {"HSE06": 3.73, "screened hybrid": 4.47, "r²SCAN+rVV10": 3.67, "rev-vdW-DF2": 3.33, "r²SCAN+rVV10 with spin–orbit coupling": 3.67}, "notes_on_the_results": {"caution": ["In HSE06 and the screened hybrid the perfect sheet's own level for trapped holes is deeper than this one or within 0.2 eV of it, so in this step the defect holds them little better, if at all. At the charge +2, r²SCAN+rVV10 has another shape or spin than HSE06, and rev-vdW-DF2 starts from that. At the charge +2 the same atoms were 1.2 eV lower as another defect, in HSE06, which isn't counted. At the charge +1 the same atoms were 1.7 eV lower as another defect, in HSE06, which isn't counted."]}}, {"transition": "(+1/0)", "caution": "Some of these results are doubtful; see the notes after them.", "from_the_vacuum_eV": {"HSE06": -6.84, "screened hybrid": -7.04, "r²SCAN+rVV10": -6.83, "rev-vdW-DF2": -6.72, "r²SCAN+rVV10 with spin–orbit coupling": -6.83}, "above_the_valence_band_eV": {"HSE06": -0.07, "screened hybrid": 0.29, "r²SCAN+rVV10": -0.33, "rev-vdW-DF2": -0.27, "r²SCAN+rVV10 with spin–orbit coupling": -0.33}, "below_the_conduction_band_eV": {"HSE06": 3.31, "screened hybrid": 4.0, "r²SCAN+rVV10": 3.14, "rev-vdW-DF2": 2.7, "r²SCAN+rVV10 with spin–orbit coupling": 3.14}, "notes_on_the_results": {"caution": ["In HSE06 and the screened hybrid the perfect sheet's own level for trapped holes is deeper than this one or within 0.2 eV of it, so in this step the defect holds them little better, if at all. At the charge +1 the same atoms were 1.7 eV lower as another defect, in HSE06, which isn't counted. At the charge 0 the same atoms were 1.2 eV lower as another defect, in HSE06, which isn't counted."]}}, {"transition": "(0/-1)", "caution": "Some of these results are doubtful; see the notes after them.", "from_the_vacuum_eV": {"HSE06": -3.87, "screened hybrid": -3.83, "r²SCAN+rVV10": -3.98, "rev-vdW-DF2": -4.33, "r²SCAN+rVV10 with spin–orbit coupling": -3.98}, "above_the_valence_band_eV": {"HSE06": 2.91, "screened hybrid": 3.5, "r²SCAN+rVV10": 2.51, "rev-vdW-DF2": 2.12, "r²SCAN+rVV10 with spin–orbit coupling": 2.51}, "below_the_conduction_band_eV": {"HSE06": 0.33, "screened hybrid": 0.79, "r²SCAN+rVV10": 0.29, "rev-vdW-DF2": 0.31, "r²SCAN+rVV10 with spin–orbit coupling": 0.29}, "notes_on_the_results": {"caution": ["At the charge 0 the same atoms were 1.2 eV lower as another defect, in HSE06, which isn't counted. At the charge -1 the same atoms were 2.6 eV lower as another defect, in r²SCAN+rVV10's rough search, which isn't counted."]}}, {"transition": "(-1/-2)", "caution": "Some of these results are doubtful; see the notes after them.", "from_the_vacuum_eV": {"HSE06": -3.1, "screened hybrid": -2.95, "r²SCAN+rVV10": -3.14, "rev-vdW-DF2": -3.67, "r²SCAN+rVV10 with spin–orbit coupling": -3.13}, "above_the_valence_band_eV": {"HSE06": 3.67, "screened hybrid": 4.39, "r²SCAN+rVV10": 3.36, "rev-vdW-DF2": 2.78, "r²SCAN+rVV10 with spin–orbit coupling": 3.36}, "below_the_conduction_band_eV": {"HSE06": -0.43, "screened hybrid": -0.1, "r²SCAN+rVV10": -0.55, "rev-vdW-DF2": -0.35, "r²SCAN+rVV10 with spin–orbit coupling": -0.55}, "notes_on_the_results": {"caution": ["In the screened hybrid the perfect sheet's own level for trapped electrons is deeper than this one or within 0.2 eV of it, so in this step the defect holds them little better, if at all. At the charge -1 the same atoms were 2.6 eV lower as another defect, in r²SCAN+rVV10's rough search, which isn't counted. At the charge -2 the same atoms were 1.1 eV lower as another defect, in HSE06, which isn't counted."]}}], "agreement_of_the_methods": "HSE06, r²SCAN+rVV10 and rev-vdW-DF2 agree on the sign of the formation energy from the elements, and span 0.11 eV, or 2% of the largest. HSE06, screened hybrid, r²SCAN+rVV10 and rev-vdW-DF2 agree on its charge at mid-gap. From the vacuum, the 4 functionals' (+2/+1) levels span 0.24 eV, or 7% of HSE06's gap. From the vacuum, the 4 functionals' (+1/0) levels span 0.32 eV, or 10% of HSE06's gap. From the vacuum, the 4 functionals' (0/-1) levels span 0.50 eV, or 15% of HSE06's gap. From the vacuum, the 4 functionals' (-1/-2) levels span 0.72 eV, or 22% of HSE06's gap.", "states": [{"charge": 2, "method": "HSE06", "net_spin_μB": 0, "structure": "One C lies 0.86 Å beyond the sheet's outer plane of atoms, bridging two atoms, with 2 S at 1.76 Å. Of the host's atoms, these have drawn apart: Ga–S from 2.33 to 3.07 Å and Ga–S from 2.33 to 3.08 Å.", "Bader_charges_e": ["C -0.16"], "one_electron_levels_in_the_gap_eV": {"HSE06": ["1.88: empty, 45% on C, 31% on S, 24% on Ga", "2.13: empty, 57% on Ga, 33% on S, 9% on C", "2.34: empty, 64% on Ga, 32% on S", "3.18: empty, 60% on Ga, 39% on S", "3.23: empty, 58% on Ga, 41% on S"], "r²SCAN+rVV10 with spin–orbit coupling": ["1.14: empty", "1.54: empty", "1.69: empty", "2.02: empty", "2.09: empty", "2.29: empty", "2.50: empty", "2.56: empty", "2.65: empty", "2.70: empty", "2.73: empty", "2.78 (×2): empty"]}, "charge_correction_eV": 3.07, "nearest_atoms": ["C 0.00 0.00 3.15", "S -1.45 0.67 2.42", "S 1.45 0.67 2.41", "S 0.00 -2.58 2.31", "Ga 0.00 1.98 1.03", "Ga 1.78 -1.54 1.26", "Ga -1.79 -1.54 1.26"], "next_states_found": [{"higher_by_eV": {"HSE06": 0.04}, "net_spin_μB": 2, "structure": "One C lies 0.84 Å beyond the sheet's outer plane of atoms, bridging two atoms, with 2 S at 1.71 Å. Of the host's atoms, these have drawn apart: Ga–S from 2.33 to 2.97 Å and Ga–S from 2.33 to 2.98 Å."}]}, {"charge": 1, "method": "HSE06", "net_spin_μB": 1, "structure": "One C lies 1.29 Å beyond the sheet's outer plane of atoms, leaning from its nearest atom, with 1 S at 1.66 Å.", "largest_moments_μB": ["C 0.68", "S 0.11", "Ga 0.05", "Ga 0.05"], "Bader_charges_e": ["C -0.11"], "one_electron_levels_in_the_gap_eV": {"HSE06": ["2.00: up, empty, 56% on C, 27% on S, 17% on Ga", "2.92: up, empty, 63% on Ga, 35% on S", "3.14: up, empty, 61% on Ga, 37% on S", "2.33: down, empty, 55% on C, 26% on S, 19% on Ga", "2.46: down, empty, 43% on C, 32% on Ga, 24% on S", "2.96: down, empty, 62% on Ga, 36% on S", "3.16: down, empty, 62% on Ga, 37% on S"], "r²SCAN+rVV10 with spin–orbit coupling": ["0.03: filled", "1.31: empty", "1.54: empty", "1.90: empty", "2.49: empty", "2.53: empty", "2.66 (×2): empty"]}, "charge_correction_eV": 0.77, "nearest_atoms": ["C 0.00 0.00 3.57", "S 0.74 -0.43 2.14", "Ga -1.39 0.80 1.18", "S -2.99 -0.37 2.32", "S -1.17 2.78 2.32"], "next_states_found": [{"higher_by_eV": {"HSE06": 0.24}, "net_spin_μB": 1, "structure": "One C lies 1.17 Å beyond the sheet's outer plane of atoms, bridging two atoms, with 2 S at 1.97 Å."}]}, {"charge": 0, "method": "HSE06", "net_spin_μB": 2, "structure": "One C lies 0.25 Å beyond the sheet's outer plane of atoms, with 1 S at 1.65 Å and 1 Ga at 1.91 Å. Of the host's atoms, these have drawn apart: Ga–S from 2.33 to 3.39 Å.", "largest_moments_μB": ["C 1.20", "S 0.27", "Ga 0.11", "Ga 0.07", "Ga 0.07"], "Bader_charges_e": ["C -0.71"], "one_electron_levels_in_the_gap_eV": {"HSE06": ["0.46: up, filled, 39% on C, 35% on S, 26% on Ga", "0.53: up, filled, 49% on C, 35% on S, 17% on Ga", "0.00: down, filled, 65% on S, 35% on Ga", "3.00: down, empty, 40% on Ga, 32% on C, 28% on S", "3.11: down, empty, 44% on Ga, 34% on S, 22% on C"], "r²SCAN+rVV10 with spin–orbit coupling": ["0.49: filled", "0.64: filled", "2.48: empty", "2.63: empty"]}, "nearest_atoms": ["C 0.00 0.00 2.66", "S 1.43 -0.82 2.78", "Ga -1.26 0.73 1.42", "S -3.06 -0.40 2.38", "S -1.17 2.85 2.38", "Ga 0.92 -2.67 1.38", "Ga 2.78 0.55 1.38"], "next_states_found": [{"higher_by_eV": {"HSE06": 1.01}, "net_spin_μB": 2, "structure": "One C lies 1.71 Å beyond the sheet's outer plane of atoms, in line with a site of S along the normal, with 1 S at 1.75 Å."}]}, {"charge": -1, "method": "HSE06", "net_spin_μB": 1, "structure": "One C lies 0.70 Å beyond the sheet's outer plane of atoms, bridging two atoms, with 1 S at 1.70 Å and 1 Ga at 1.92 Å. Of the host's atoms, these have drawn apart: Ga–S from 2.33 to 3.12 Å. The sheet bends by 0.2 Å across the cell.", "largest_moments_μB": ["C 0.62", "S 0.10"], "Bader_charges_e": ["C -0.71"], "one_electron_levels_in_the_gap_eV": {"HSE06": ["0.10: up, filled, 64% on S, 36% on Ga", "0.13: up, filled, 64% on S, 36% on Ga", "1.56: up, filled, 55% on C, 26% on S, 19% on Ga", "1.62: up, filled, 46% on C, 29% on Ga, 25% on S", "0.10: down, filled, 64% on S, 36% on Ga", "0.14: down, filled, 64% on S, 36% on Ga", "1.97: down, filled, 46% on C, 29% on Ga, 24% on S"], "r²SCAN+rVV10 with spin–orbit coupling": ["0.10 (×2): filled", "0.13 (×2): filled", "1.56 (×2): filled", "1.86: filled"]}, "charge_correction_eV": 0.82, "nearest_atoms": ["C 0.00 0.00 3.15", "S 1.45 -0.83 2.88", "Ga -1.02 0.60 1.63", "S -2.99 -0.47 2.41", "S -1.08 2.83 2.41", "Ga 1.02 -2.59 1.41", "Ga 2.75 0.42 1.41"]}, {"charge": -2, "method": "HSE06", "net_spin_μB": 0, "structure": "One S lies 1.50 Å outwards and 0.82 Å sideways from a site of S, with 1 C at 1.59 Å and 1 Ga at 2.56 Å. From it, that site's other neighbours are 2 Ga at 3.17 and 3.44 Å. One C lies 1.25 Å outwards and 1.11 Å sideways from a site of S, with 1 S at 1.59 Å and 1 Ga at 2.06 Å. Around a taken site of S, Ga–Ga has closed from 3.60 to 2.93 Å. Of the host's atoms, these have drawn together: Ga–Ga from 3.60 to 2.75 Å.", "Bader_charges_e": ["S +0.26", "C -0.91"], "one_electron_levels_in_the_gap_eV": {"HSE06": ["0.05 (×2): filled, 62% on S, 37% on Ga", "0.09: filled, 62% on S, 37% on Ga", "0.24: filled, 63% on S, 36% on Ga", "0.35: filled, 62% on S, 38% on Ga", "1.46: filled, 53% on Ga, 32% on S, 15% on C", "1.63: filled, 40% on Ga, 38% on S, 22% on C"], "r²SCAN+rVV10 with spin–orbit coupling": ["0.05 (×4): filled", "0.09 (×2): filled", "0.24 (×2): filled", "0.34 (×2): filled", "1.34 (×2): filled", "1.54 (×2): filled"]}, "charge_correction_eV": 3.22, "nearest_atoms": ["S 0.73 0.16 3.92", "C -0.84 0.21 3.68", "Ga 0.15 -1.95 1.27", "Ga 1.75 0.27 1.57", "Ga -1.58 0.37 1.76", "S -1.72 2.77 2.38", "S -3.71 -0.45 2.40", "S 1.92 2.70 2.31", "S -1.65 -3.36 2.30", "S 1.89 -3.40 2.30", "S 3.88 -0.45 2.38"]}], "lowest_neutral_shapes_of_the_search": [{"method": "r²SCAN+rVV10, roughly, in the small cell", "above_the_lowest_eV": 0.0, "net_spin_μB": 2, "structure": "One C lies 0.25 Å beyond the sheet's outer plane of atoms, with 1 S at 1.65 Å and 1 Ga at 1.90 Å. Of the host's atoms, these have drawn apart: Ga–S from 2.33 to 3.36 Å."}, {"method": "r²SCAN+rVV10, roughly, in the small cell", "above_the_lowest_eV": 0.79, "net_spin_μB": 2, "structure": "One C lies 1.69 Å beyond the sheet's outer plane of atoms, in line with a site of S along the normal, with 1 S at 1.75 Å."}, {"method": "r²SCAN+rVV10, roughly, in the small cell", "above_the_lowest_eV": 1.62, "net_spin_μB": 0, "structure": "One C lies 1.35 Å beyond the sheet's outer plane of atoms, leaning from its nearest atom, with 1 S at 1.64 Å."}], "the_same_neutral_atoms_as_another_defect": {"lower_by_eV": {"HSE06": 1.24, "r²SCAN+rVV10": 1.25}, "method": "HSE06", "net_spin_μB": 0, "structure": "One S lies 1.10 Å outwards and 0.57 Å sideways from a site of S, with 1 C at 1.65 Å and 1 Ga at 2.59 Å. From it, that site's other neighbours are 2 Ga at 3.22 Å. One C lies 0.30 Å inwards and 0.29 Å sideways from a site of S, with 1 S at 1.65 Å and 2 Ga at 2.03 Å."}, "run_times": ["r²SCAN+rVV10 single point in our DFT code (48 atoms): 14 s on 4 vCPUs (AMD EPYC).", "r²SCAN+rVV10 rough relaxations of the search, up to eight in turn, in our DFT code, 29 runs (49 atoms): 37 to 1,769 s each on 4 vCPUs (AMD EPYC 9755).", "relaxations with a learned potential, and not DFT (49 atoms): 3 s on one shared H100.", "r²SCAN+rVV10 single point in our DFT code, 7 runs (144 to 145 atoms): 38 to 205 s each on 16 vCPUs (AMD EPYC, AMD EPYC 9755, Intel Xeon 6975P-C).", "r²SCAN+rVV10 relaxation in our DFT code, 10 runs (145 atoms): 152 to 424 s each on 16 vCPUs (AMD EPYC 9755, Intel Xeon 6975P-C, Intel Xeon Platinum 8488C).", "HSE06 single point in our DFT code (144 atoms): 14 s on one H200.", "HSE06 relaxation in our DFT code, 17 runs (145 atoms): 14 to 67 s each on one H100.", "r²SCAN+rVV10 search for a lower electronic state in our DFT code, 7 runs (145 atoms): 397 to 1,694 s each on 16 vCPUs (AMD EPYC 9755, Intel Xeon 6975P-C).", "HSE06 search for a lower electronic state in our DFT code, 7 runs (145 atoms): 31 to 112 s each on one H100.", "screened hybrid single point in our DFT code (144 atoms): 35 s on one H200.", "screened hybrid single point with a search for a lower electronic state in our DFT code, 5 runs (145 atoms): 53 to 112 s each on one H100.", "rev-vdW-DF2 single point in our DFT code (144 atoms): 43 s on 16 vCPUs (AMD EPYC).", "rev-vdW-DF2 relaxation with a search for a lower electronic state in our DFT code, 5 runs (145 atoms): 195 to 471 s each on 16 vCPUs (AMD EPYC 9755).", "r²SCAN+rVV10 spin–orbit single point in our DFT code (144 atoms): 12 s on one H200.", "r²SCAN+rVV10 spin–orbit single point with a search for a lower electronic state in our DFT code, 5 runs (145 atoms): 14 to 47 s each on one H100."]}